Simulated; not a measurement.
{"step": "CNH* → CN* + H*", "face": "η₂-CuAl(001)", "about": "Part of a network of reactions for the thermal atomic layer deposition of CuAl on itself. The slab was cut from the crystal at rev-vdW-DF2's lattice (a = 12.064, b = 4.085, c = 6.914 Å), and is 11.3 Å thick, with its lowest 70% of atoms held and Al and Cu outermost. That cell is monoclinic, with β = 124.9°. In rev-vdW-DF2 it had the lowest surface energy of 43 endings of 6 low-index faces that aren't polar, each in its smallest cell, at chemical potentials midway between those of the film's equilibria with its two neighbouring solids. In rev-vdW-DF2's tests of this slab with Cl, CO and an adatom, a finer k-mesh than the energies' moved an energy of adsorption by up to 0.02 eV (1.6%), a wider cell (where the site was the same) by 0.01 eV (1.1%), and more held layers by 0.05 eV (3.6%), where the percentages are of those energies' mean size. The film is taken to be this form of the crystal, though it may grow in another, or be amorphous.", "method": "Plane-wave PAW DFT in our DFT code. rev-vdW-DF2 made the structures and vibrations, from starts that learned potentials proposed, and r²SCAN+rVV10, optB88-vdW and RPBE are single points on those structures. optB88-vdW is close kin to rev-vdW-DF2, so their agreement shows little, and RPBE has no dispersion, so it binds large fragments too weakly. A star marks what is adsorbed. Each fragment is alone in its cell on a clean face, where a film that grows is crowded and rough. Energies are electronic, with no zero-point energy unless they say so. The slab is Al60Cu55, with its lowest 80 atoms held, in a cell of 1.23 nm² by 27.5 Å, with a dipole correction. Its k-mesh is 2×2 shifted for structures and 3×3 shifted for energies, which are extrapolated from a Gaussian smearing of 0.2 eV. Each energy had a search for lower electronic states. rev-vdW-DF2's also tested for a magnet, and the other methods have spin only where it found one. Wavenumbers are with the slab held still, so by the reduced mass the stretch of a bond to one of its atoms is too low, by up to about half where that atom is much the lighter. Reactants and products are each at their lowest found, and apart, from runs that aren't among those timed here. Atoms count as bonded within 1.22 times the sum of their covalent radii plus 0.1 Å, and hollows of different stacking aren't told apart.", "search": "The learned potential PET-MAD began 18 scans and 40 guesses with the bonds half made, and refined the lowest, which it also tried at 24 other places. Another learned potential climbed from 32 copies of the lowest tops. DFT tried 3 of the lowest paths, and a lower one may exist. Moves between sites and conformers are taken to be faster than the step. One calculator jumped between all these structures, which is the likely cause of any warning on its trajectory's energy.", "known_errors": ["Against 15 barriers of small molecules on Ru, Rh, Ir and NiAl, derived from measurements (three are those of functionals that match molecular beams, one of them RPBE), the mean absolute error was 0.41 eV (46% of the mean size) in rev-vdW-DF2, 0.50 (55%) in r²SCAN+rVV10, 0.35 (39%) in optB88-vdW and 0.16 (18%) in RPBE. On average rev-vdW-DF2 put the 7 from the gas 0.56 eV (77%) too low, the 5 splittings on the surface 0.29 eV (31%) too low and the 3 recombinations 0.28 eV (22%) too high. In rev-vdW-DF2, 29 differences between them of over 0.2 eV (0.87 on average) were 58% off, and 86% had the right sign. So rev-vdW-DF2 missed our pass mark (0.2 eV and 25%, with differences under 50% off and 85% right in sign). RPBE met it. Trends between faces are barely tested. No measured case had a halogen, a precursor or a large ligand, or was on Mo or a silicide.", "A random 162 steps were searched again on PET-MAD alone, about three times as hard and from another seed. In rev-vdW-DF2 its top was over 0.1 eV lower (about 14% of a typical barrier) in 24, and that much higher in 11. Only 10 of the lower ones were converged saddles that lead to the products, and those were at most 0.5 eV lower.", "As a test of the program alone, VASP made r²SCAN+rVV10 single points on the same structures for 1099 steps of smaller fragments without spin. Its barriers differed from our DFT code's by a mean 0.004 eV (0.6% of their mean size), and by at most 0.03."], "outcome": "The top is a saddle that was converged on DFT's forces, with a negative curvature along its mode. DFT relaxations from its two sides gave the structures before and after it. Those could stop at 0.05 eV/Å, so either may be a shelf and no true minimum.", "top_above_the_reactants_eV": {"rev-vdW-DF2": 0.88, "r²SCAN+rVV10": 0.99, "optB88-vdW": 0.81, "RPBE": 0.62, "range": "0.37 eV, 45% of their mean size (0.18 eV without RPBE)"}, "reaction_energy_eV": {"rev-vdW-DF2": -0.56, "r²SCAN+rVV10": -0.6, "optB88-vdW": -0.72, "RPBE": -0.76, "range": "0.20 eV, 30% of their mean size (0.16 eV without RPBE)", "signs": "agree"}, "rates": {"about": "By transition-state theory, at kT/h over the highest in free energy of the top and the two sides, with no tunnelling, diffusion or count of equivalent paths. Where two fragments meet, a constant is per site, and is to be multiplied by both coverages. The adsorbate's atoms vibrate harmonically on a rigid slab, with imaginary modes and those under 50 cm⁻¹ raised to that, which understates the entropy of what is loosely bound.", "°C": [200, 300, 400], "forward": {"rev-vdW-DF2_zero_point_change_to_the_top_eV": -0.2, "rev-vdW-DF2_prefactor_over_the_top_at_300_°C_per_s": "8.9e+13", "log10_rate_constant_per_s": {"rev-vdW-DF2": [6.6, 8.0, 9.0], "r²SCAN+rVV10": [5.4, 7.0, 8.2], "optB88-vdW": [7.4, 8.6, 9.5], "RPBE": [9.3, 10.2, 10.9], "range": [3.9, 3.2, 2.7], "range_without_RPBE": [2.0, 1.6, 1.3]}}, "backward": {"rev-vdW-DF2_zero_point_change_to_the_top_eV": -0.06, "rev-vdW-DF2_prefactor_over_the_top_at_300_°C_per_s": "1.2e+13", "log10_rate_constant_per_s": {"rev-vdW-DF2": [-1.6, 1.0, 2.8], "r²SCAN+rVV10": [-3.1, -0.3, 1.8], "optB88-vdW": [-2.6, 0.2, 2.1], "RPBE": [-1.0, 1.5, 3.3], "range": [2.1, 1.8, 1.5], "range_without_RPBE": [1.5, 1.3, 1.0]}}}, "in_rev-vdW-DF2": {"apart": {"CNH*": "C to 2 Al and 2 Cu; N to 2 Al", "CN*": "C to 1 Al; N to 1 Al", "H*": "H to 1 Al"}, "along_the_path": {"before": {"eV_against_the_top_on_the_structures_mesh": -0.31, "parting_N2–H3_Å": 1.01, "bonded": "C to 1 Al"}, "top": {"eV_against_the_top_on_the_structures_mesh": 0.0, "parting_N2–H3_Å": 1.24, "bonded": "C to 1 Al; H to 1 Al"}, "after": {"eV_against_the_top_on_the_structures_mesh": -0.96, "parting_N2–H3_Å": 3.41, "bonded": "C to 1 Al; H to 1 Al"}}, "at_the_top": {"bonds_to_the_slab_Å": {"C1–Al(s)": [1.99], "H3–Al(s)": [1.95]}, "own_bonds_Å": {"C1–N2": 1.19, "N2–H3": 1.24}, "bader_charge_e": -0.9, "bader_charges_e": {"C1": 0.31, "N2": -1.2, "H3": -0.02}, "work_function_eV": {"clean": 4.09, "with_it": 4.61}, "largest_move_of_a_slab_atom_Å": 0.36, "wavenumbers_cm-1": "783i 78 174 280 342 407 601 1070 1925", "structure_Å": "C1 0.00 0.00 1.96; N2 0.07 -1.01 2.59; H3 0.24 -2.08 1.99; Al(s) 0.13 0.82 0.15; Al(s) 0.36 -2.94 0.25"}}, "run_times": ["a search for a fragment's poses with the learned potential PET-MAD (118 atoms): 368 s on 16 vCPUs (Intel Xeon).", "a search for a step's saddles with the learned potential PET-MAD (118 atoms): 918 s on 16 vCPUs (Intel Xeon).", "rev-vdW-DF2 search for a saddle and its ends in our DFT code, with the learned potential PET-MAD choosing the steps, 2 runs (118 atoms): 578 to 1,193 s each on 16 vCPUs (AMD EPYC, Intel Xeon).", "rev-vdW-DF2 relaxation of a slab in our DFT code (115 atoms): 109 s on 16 vCPUs (Intel Xeon).", "rev-vdW-DF2 single point on a slab in our DFT code, with a search for lower electronic states, 3 runs (115 to 118 atoms): 61 to 696 s each on 16 vCPUs (AMD EPYC, Intel Xeon).", "r²SCAN+rVV10 single point on a slab in our DFT code, with a search for lower electronic states, 2 runs (115 to 118 atoms): 171 to 182 s each on 16 vCPUs (AMD EPYC).", "optB88-vdW single point on a slab in our DFT code, with a search for lower electronic states, 2 runs (115 to 118 atoms): 59 to 266 s each on 16 vCPUs (AMD EPYC, Intel Xeon).", "RPBE single point on a slab in our DFT code, with a search for lower electronic states, 2 runs (115 to 118 atoms): 43 to 68 s each on 16 vCPUs (AMD EPYC).", "searches for saddles and their ends with a learned potential, and not DFT (118 atoms): 17 s on one shared H100.", "rev-vdW-DF2 force constants of an adsorbate by finite differences in our DFT code (118 atoms): 530 s on 16 vCPUs (Intel Xeon)."]}